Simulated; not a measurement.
{"material": "amorphous SiO₂/largely crystalline HfO₂ with an oxide layer of 75% Ac and 25% Y", "family": "dipole layers between amorphous silica and largely crystalline hafnia", "design": {"dopant": "Y", "codopant": "Ac", "share": 75}, "added_cations_1e14_per_cm2": {"Ac": 5.44, "Y": 1.81}, "method": "Learned potentials made this structure. NEP89 quenched the two films, and PET-MAD relaxed them, and then, with every mass set to 25 u, melted the middle of the stack at 5000 K, held it at 3200 K for 4.5 ps, cooled it to 1400 K in 9 ps and then to 100 K, and relaxed it. r²SCAN at 500 eV (PAW, Γ point, dipole correction) then relaxed it for up to 12 steps, towards 0.12 eV/Å. Atoms tagged 0 stayed where the potentials put them, and those tagged 2 moved as one body. The undoped stacks' and crystalline oxides' values were calculated beforehand in the DFT code, with the same PAW files. A threshold shift is the vacuum step of a blank, which is the same stack with a layer of HfO₂, less this stack's.", "check_against_measurements": "This method missed its check: for six elements, differences between mean shifts were 0.32 V off, where 0.25 was allowed and predicting no change gives 0.44. That supports a large change's direction, and not its size. The other quantities are unchecked. No measured shift was compared for Ac. Measured with Y alone, in other stacks: −0.14 V for 0.1 nm of its oxide, and −0.22 V for 0.7 nm (Zheng et al., IEEE Transactions on Electron Devices, 2022).", "limits": "There is no silicon channel, gate metal or fixed charge, and the layer was put at the interface by hand. The potentials have no explicit long-range electrostatics. PET-MAD's energies favour large dipoles more than r²SCAN's do, so it probably exaggerates differences between layers. The slab's free faces can set its gap. The melt's height is fixed by an assumed volume for each oxide, which the added thickness mostly repeats.", "note": "This is one small glass. Its step scatters from glass to glass by 0.6 to 1.2 V, depending on the layer, so only the mean of many is a prediction. A state's shares are as the DFT code divides it among the atoms, and another division would give other shares.", "zero_of_the_shifts": "The blank only adds HfO₂ to HfO₂, which should shift nothing, yet its vacuum step lies 0.26 ± 0.05 V from that of the stack with no layer, for an unknown cause. So the zero of these shifts is unsure by about that much, and those from the blank were mostly more negative than the measured ones.", "threshold_shift_of_all_cells_V": {"mean": -0.555, "standard_error": 0.07, "cells": 128, "mean_from_the_stack_with_no_layer": -0.291}, "r2SCAN": {"vacuum_step_hafnia_less_silica_eV": -0.872, "slab_gap_eV": 3.975, "highest_filled_state_shares": {"O": 0.96, "Si": 0.02, "Hf": 0.0, "Ac": 0.01, "Y": 0.0}, "lowest_empty_state_shares": {"O": 0.41, "Si": 0.0, "Hf": 0.58, "Ac": 0.0, "Y": 0.0}, "threshold_shift_V": -0.755, "largest_force_left_eV_per_angstrom": 0.135, "dopants": {"Ac": {"effective_coordination_number": 6.03, "oxygen_bond_angstrom": 2.563, "share_of_its_oxygens_on_Si": 0.39, "share_of_its_oxygens_on_Hf": 0.61}, "Y": {"effective_coordination_number": 5.45, "oxygen_bond_angstrom": 2.274, "share_of_its_oxygens_on_Si": 0.33, "share_of_its_oxygens_on_Hf": 0.67}}, "Si_O_Si_bridges": 43, "oxygens_on_one_Si": 10, "O_O_bonds": 0}, "structure_from_the_learned_potentials": {"cell_angstrom": [10.5, 10.5, 30.0], "elements": "O O O Si O Si Si Si O O O O O O Si O Si Si O O O O O O Si O Si O O Si Si Si O Si O O O Si Si O O O O O O O O Si O O O Si O Si O O O O O O Si O Si O Si O Si O Si O Si O O O O O O O Hf O O O O O O Hf Hf Hf O Hf O Hf O O Hf O O O O O O O O O O Hf O O Hf O O O O Hf O Hf Hf O O O O Hf O Hf O O Hf O O O Hf Hf O O Hf Hf Hf Hf O Hf Hf O O Hf Ac Ac O O O O O O Ac O Y Ac O O Y O O O Ac Ac", "tags": "10100011111111100111100011000101010111110011101110101110000000100111000011211211212212221111122212121121122211221111222221211221111121222221222111111111111111111111", "positions_angstrom": [[7.697, 7.868, 10.594], [4.009, 0.845, 5.86], [3.362, 1.748, 15.098], [4.506, 9.771, 5.975], [3.148, 3.468, 6.327], [2.521, 4.906, 6.924], [2.596, 5.245, 9.718], [9.007, 2.969, 9.361], [7.28, 9.861, 12.462], [9.708, 6.686, 12.926], [9.436, 4.107, 12.301], [3.506, 7.557, 13.172], [9.474, 6.076, 10.245], [7.402, 5.674, 15.757], [9.724, 1.326, 15.63], [4.399, 2.02, 8.22], [7.486, 9.611, 6.166], [3.864, 2.432, 9.722], [10.255, 0.029, 16.468], [3.308, 1.032, 10.317], [1.157, 10.392, 11.383], [7.993, 0.663, 6.025], [10.472, 0.589, 6.409], [8.596, 8.468, 5.752], [7.522, 9.47, 10.913], [6.578, 5.343, 10.163], [9.773, 7.464, 6.308], [3.448, 8.718, 5.264], [9.188, 4.302, 8.437], [2.846, 10.357, 11.316], [3.411, 1.947, 6.922], [6.449, 3.9, 10.918], [0.634, 7.739, 5.418], [0.384, 3.455, 11.665], [2.069, 1.305, 7.581], [3.312, 8.852, 10.866], [1.313, 6.115, 9.219], [0.028, 9.785, 10.333], [9.872, 5.655, 11.763], [7.716, 3.052, 10.334], [2.666, 6.396, 6.216], [0.243, 10.16, 8.805], [8.99, 10.156, 10.655], [0.954, 5.027, 11.558], [6.256, 4.171, 12.49], [9.349, 5.873, 6.235], [6.217, 9.828, 9.946], [3.866, 7.495, 11.62], [0.308, 8.195, 10.427], [8.902, 1.745, 8.303], [2.694, 3.602, 10.053], [9.834, 4.478, 6.949], [3.34, 6.099, 10.895], [7.603, 0.197, 13.857], [10.346, 2.757, 10.298], [1.863, 9.152, 7.104], [10.144, 7.732, 7.885], [6.03, 9.548, 5.393], [9.42, 3.087, 6.143], [0.948, 4.583, 7.098], [9.185, 1.55, 6.703], [3.348, 5.159, 8.281], [6.394, 6.927, 10.294], [7.209, 9.273, 7.729], [2.166, 7.961, 5.989], [8.414, 1.988, 16.259], [10.492, 7.022, 9.349], [7.129, 9.698, 15.05], [1.078, 0.036, 7.465], [4.611, 9.432, 7.572], [5.838, 8.989, 8.527], [5.655, 7.423, 8.916], [5.463, 7.336, 11.551], [5.827, 7.714, 21.05], [1.592, 4.283, 24.684], [5.116, 3.031, 10.548], [6.018, 9.253, 18.808], [4.031, 0.774, 24.734], [1.35, 9.087, 16.775], [8.603, 9.473, 19.863], [1.627, 2.536, 22.727], [2.916, 7.993, 20.453], [1.591, 0.783, 24.68], [6.844, 7.777, 24.685], [8.317, 2.022, 19.42], [5.469, 4.277, 23.211], [0.22, 4.279, 23.208], [8.137, 6.026, 24.308], [5.472, 4.301, 20.966], [6.699, 2.562, 20.414], [0.877, 9.24, 18.801], [1.839, 6.158, 20.498], [8.338, 6.636, 19.756], [4.034, 4.276, 24.735], [5.468, 0.775, 23.212], [9.282, 0.779, 24.736], [9.231, 0.673, 14.108], [1.629, 9.527, 22.726], [5.634, 2.884, 18.661], [9.284, 4.278, 24.734], [0.406, 7.812, 21.092], [2.875, 0.8, 20.181], [9.6, 2.53, 22.918], [3.338, 8.926, 17.041], [3.302, 3.517, 17.653], [8.135, 9.526, 24.31], [9.605, 9.531, 22.921], [4.352, 2.526, 22.921], [9.822, 7.913, 19.319], [3.151, 6.042, 18.704], [6.879, 6.028, 22.725], [9.603, 6.028, 22.915], [9.129, 4.671, 17.822], [4.628, 2.409, 16.607], [7.963, 4.198, 20.725], [9.517, 3.658, 19.511], [8.134, 2.528, 24.311], [4.354, 9.525, 22.918], [6.88, 9.522, 22.728], [6.843, 4.28, 24.681], [1.593, 7.776, 24.678], [4.334, 4.446, 19.137], [1.63, 6.024, 22.722], [7.805, 6.134, 17.54], [5.98, 0.758, 21.017], [4.354, 6.025, 22.918], [0.218, 0.781, 23.211], [5.448, 0.65, 16.673], [0.479, 0.812, 21.121], [6.689, 1.509, 13.852], [1.747, 9.739, 20.616], [1.726, 2.428, 20.573], [9.285, 7.776, 24.731], [0.749, 2.847, 18.861], [0.221, 7.777, 23.206], [5.472, 7.775, 23.211], [2.885, 6.025, 24.307], [2.884, 2.527, 24.31], [4.034, 7.775, 24.735], [6.83, 5.9, 20.685], [2.885, 9.524, 24.309], [6.877, 2.526, 22.728], [6.841, 0.776, 24.681], [6.811, 9.467, 20.611], [3.769, 3.796, 13.488], [7.64, 3.74, 14.451], [0.407, 2.363, 15.309], [5.927, 5.935, 18.73], [1.431, 2.649, 12.534], [2.275, 5.057, 14.738], [5.331, 3.672, 15.305], [0.519, 6.178, 19.053], [7.696, 10.37, 17.412], [2.852, 4.216, 20.485], [4.296, 7.933, 18.771], [1.278, 4.704, 16.98], [0.956, 7.245, 16.317], [0.31, 4.182, 21.072], [1.501, 0.965, 13.926], [1.803, 9.492, 14.829], [3.33, 0.224, 12.799], [8.777, 7.873, 17.498], [1.31, 7.137, 13.968], [4.551, 9.866, 14.881]]}, "structure_after_r2SCAN": {"cell_angstrom": [10.5, 10.5, 30.0], "elements": "O O O Si O Si Si Si O O O O O O Si O Si Si O O O O O O Si O Si O O Si Si Si O Si O O O Si Si O O O O O O O O Si O O O Si O Si O O O O O O Si O Si O Si O Si O Si O Si O O O O O O O Hf O O O O O O Hf Hf Hf O Hf O Hf O O Hf O O O O O O O O O O Hf O O Hf O O O O Hf O Hf Hf O O O O Hf O Hf O O Hf O O O Hf Hf O O Hf Hf Hf Hf O Hf Hf O O Hf Ac Ac O O O O O O Ac O Y Ac O O Y O O O Ac Ac", "tags": "10100011111111100111100011000101010111110011101110101110000000100111000011211211212212221111122212121121122211221111222221211221111121222221222111111111111111111111", "positions_angstrom": [[7.606, 7.862, 10.628], [4.009, 0.845, 5.86], [2.847, 1.313, 15.177], [4.506, 9.771, 5.975], [3.148, 3.468, 6.327], [2.521, 4.906, 6.924], [2.554, 5.238, 9.702], [8.934, 2.973, 9.358], [7.027, 9.889, 12.379], [9.534, 6.668, 12.878], [9.19, 4.075, 12.283], [3.338, 7.635, 13.128], [9.368, 6.06, 10.209], [6.2, 5.758, 15.641], [9.247, 1.084, 15.602], [4.399, 2.02, 8.22], [7.486, 9.611, 6.166], [3.811, 2.427, 9.716], [9.763, -0.263, 16.357], [3.203, 1.058, 10.331], [1.022, 10.386, 11.374], [7.993, 0.663, 6.025], [10.472, 0.589, 6.409], [8.596, 8.468, 5.752], [7.421, 9.469, 10.9], [6.465, 5.336, 10.262], [9.773, 7.464, 6.308], [3.448, 8.718, 5.264], [9.188, 4.302, 8.437], [2.702, 10.385, 11.322], [3.411, 1.947, 6.922], [6.367, 3.866, 10.983], [0.634, 7.739, 5.418], [0.152, 3.398, 11.75], [2.069, 1.305, 7.581], [3.215, 8.911, 10.828], [1.23, 6.049, 9.226], [-0.066, 9.756, 10.311], [9.664, 5.604, 11.745], [7.599, 3.059, 10.258], [2.666, 6.396, 6.216], [0.243, 10.16, 8.805], [8.9, 10.126, 10.635], [0.765, 4.957, 11.638], [6.156, 4.073, 12.551], [9.349, 5.873, 6.235], [6.16, 9.855, 9.898], [3.74, 7.544, 11.59], [0.237, 8.172, 10.407], [8.902, 1.745, 8.303], [2.643, 3.603, 10.028], [9.834, 4.478, 6.949], [3.21, 6.15, 10.874], [7.148, 0.184, 13.803], [10.23, 2.739, 10.325], [1.863, 9.152, 7.104], [10.144, 7.732, 7.885], [6.03, 9.548, 5.393], [9.42, 3.087, 6.143], [0.948, 4.583, 7.098], [9.185, 1.55, 6.703], [3.348, 5.159, 8.281], [6.305, 6.924, 10.337], [7.209, 9.273, 7.729], [2.166, 7.961, 5.989], [7.954, 1.724, 16.276], [10.428, 6.985, 9.356], [6.629, 9.66, 14.946], [1.078, 0.036, 7.465], [4.611, 9.432, 7.572], [5.838, 8.989, 8.527], [5.655, 7.423, 8.916], [5.332, 7.393, 11.534], [4.83, 7.229, 20.93], [0.634, 3.768, 24.533], [5.038, 2.987, 10.585], [5.379, 8.469, 18.584], [3.073, 0.259, 24.583], [0.701, 8.663, 16.62], [7.845, 9.071, 19.783], [0.67, 2.022, 22.576], [1.952, 7.482, 20.375], [0.633, 0.268, 24.53], [5.886, 7.263, 24.534], [7.533, 1.727, 19.221], [4.511, 3.762, 23.06], [-0.737, 3.765, 23.058], [7.179, 5.512, 24.158], [4.6, 3.786, 20.902], [5.948, 2.09, 20.313], [0.043, 8.708, 18.634], [0.838, 5.598, 20.374], [7.291, 6.418, 19.662], [3.076, 3.761, 24.584], [4.511, 0.261, 23.061], [8.324, 0.264, 24.586], [8.79, 0.575, 14.054], [0.672, 9.013, 22.576], [4.812, 2.452, 18.681], [8.327, 3.763, 24.583], [-0.536, 7.271, 20.943], [1.894, 0.335, 20.014], [8.642, 2.016, 22.768], [2.629, 8.497, 17.06], [2.511, 2.979, 17.636], [7.177, 9.011, 24.159], [8.647, 9.016, 22.77], [3.394, 2.011, 22.77], [8.949, 7.455, 19.14], [2.177, 5.511, 18.687], [5.921, 5.514, 22.574], [8.645, 5.514, 22.764], [7.865, 4.437, 17.519], [4.026, 1.948, 16.729], [7.119, 3.835, 20.544], [8.633, 3.506, 19.199], [7.176, 2.013, 24.16], [3.396, 9.01, 22.768], [5.922, 9.008, 22.577], [5.886, 3.765, 24.53], [0.635, 7.262, 24.527], [3.399, 3.932, 19.144], [0.672, 5.51, 22.571], [6.689, 6.031, 17.422], [5.232, 0.212, 20.761], [3.396, 5.511, 22.767], [-0.74, 0.267, 23.06], [4.881, 0.214, 16.812], [-0.479, 0.298, 20.972], [6.267, 1.521, 13.756], [0.829, 9.24, 20.464], [0.684, 1.936, 20.388], [8.327, 7.261, 24.58], [-0.211, 2.49, 18.668], [-0.737, 7.262, 23.055], [4.514, 7.26, 23.06], [1.927, 5.51, 24.156], [1.926, 2.013, 24.159], [3.076, 7.26, 24.584], [5.89, 5.433, 20.548], [1.927, 9.01, 24.158], [5.919, 2.012, 22.577], [5.883, 0.262, 24.53], [6.009, 8.89, 20.415], [3.637, 3.126, 13.477], [7.156, 3.667, 14.758], [-0.06, 2.136, 15.326], [4.908, 5.459, 18.677], [1.104, 2.49, 12.621], [2.059, 4.584, 14.674], [4.891, 3.193, 15.532], [-0.568, 5.513, 18.95], [7.164, 10.1, 17.396], [1.913, 3.667, 20.462], [3.438, 7.4, 18.766], [0.714, 4.259, 16.705], [0.383, 6.816, 16.125], [-0.626, 3.723, 20.927], [1.057, 0.688, 13.928], [1.34, 9.158, 14.734], [3.09, 0.261, 12.831], [8.004, 7.555, 17.351], [1.23, 6.69, 13.852], [4.051, 9.444, 14.943]]}, "run_times": ["melt and quench of 2 cells with the learned potential PET-MAD, 64 runs (164 atoms): 2,298 to 8,428 s each on 4 vCPUs (AMD EPYC, Intel Xeon).", "r²SCAN relaxation, 128 runs (164 atoms): 363 to 3,059 s each on 16 vCPUs (AMD EPYC, Intel Xeon).", "HSE06 single point, 4 runs (164 atoms): 1,008 to 1,417 s each on 16 vCPUs (AMD EPYC, Intel Xeon)."]}